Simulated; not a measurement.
{"formula": "C12H14O2S", "space_group": "P2_1", "property": "refractive index and optical absorption", "method": {"name": "r²SCAN+rVV10 by independent particles, moved to HSE06's gap, without excitons, local fields, phonons or spin–orbit coupling", "program": "dft", "known_error": "In our tests on three crystals of molecules or rare-gas atoms the refractive index was 6 to 9% too high, partly because their relaxed cells are denser than the measured ones."}, "notes": ["Local fields, which are strong in a molecule or a molecular ion, would lower the index most along its bonds, and can halve the birefringence, though they hardly changed a carbonate's.", "The onsets rest on HSE06's gap, which is too narrow in such crystals, and leave out excitons, which lower a real edge and so take back much of that error, or reverse it. In our two tests, that gap lay 0.3 and 0.4 eV above the measured edge of absorption.", "Coordinates of k are in the reciprocal axes of the conventional cell.", "The remaining notes are on the crystal's structure and ground state.", "In a crystal of molecules, the gap in r²SCAN+rVV10 was typically 35 to 45% narrower than by G₀W₀ in our tests."], "caution": "Some of these results are doubtful; see the notes after them.", "structure": {"cell": {"a": 8.202, "b": 5.803, "c": 11.081, "beta": 105.36}, "sites": [["C", "2a", 0.0109, 0.016, 0.2501], ["C", "2a", 0.0074, 0.8192, 0.1613], ["C", "2a", 0.0026, 0.9223, 0.615], ["C", "2a", 0.1412, 0.2856, 0.4152], ["C", "2a", 0.1351, 0.6526, 0.7746], ["C", "2a", 0.1483, 0.0827, 0.3503], ["C", "2a", 0.1435, 0.8522, 0.708], ["C", "2a", 0.1623, 0.6768, 0.1668], ["C", "2a", 0.295, 0.7918, 0.1101], ["C", "2a", 0.3666, 0.0172, 0.1735], ["C", "2a", 0.4347, 0.6162, 0.1131], ["C", "2a", 0.4588, 0, 0.3115], ["H", "2a", 0.0046, 0.0822, 0.565], ["H", "2a", 0.1183, 0.5192, 0.1143], ["H", "2a", 0.2499, 0.3335, 0.4904], ["H", "2a", 0.2235, 0.6268, 0.2636], ["H", "2a", 0.2413, 0.5974, 0.8499], ["H", "2a", 0.2317, 0.8355, 0.0127], ["H", "2a", 0.2577, 0.9547, 0.7291], ["H", "2a", 0.2677, 0.1481, 0.1591], ["H", "2a", 0.3855, 0.4713, 0.0516], ["H", "2a", 0.4579, 0.0828, 0.1255], ["H", "2a", 0.4373, 0.3761, 0.6709], ["H", "2a", 0.4596, 0.1935, 0.9154], ["H", "2a", 0.5065, 0.1683, 0.35], ["H", "2a", 0.4834, 0.5478, 0.2079], ["O", "2a", 0.1233, 0.2785, 0.9196], ["O", "2a", 0.4181, 0.0139, 0.5407], ["S", "2a", 0.333, 0.9073, 0.4168]], "relaxed_in": "r²SCAN+rVV10", "starting_structure": "a measured one from the Crystallography Open Database"}, "values": {"refractive_index_at_long_wavelengths": 1.77, "electronic_permittivity": 3.15, "refractive_index_at_589_nm": 1.82, "refractive_index_at_589_nm_by_polarisation": {"at 30° from c": 1.73, "along b": 1.8, "at 45° from a": 1.92}, "birefringence_at_long_wavelengths": 0.172, "birefringence_at_589_nm": 0.197, "abbe_number": 23, "onset_of_direct_absorption_at_1_per_μm_eV": 3.65, "onset_above_band_gap_eV": 0.11, "onset_of_direct_absorption_at_10_per_μm_eV": 4.73, "direct_absorption_at_589_nm_per_μm": 0, "efficiency_of_an_ideal_solar_cell_0.5_μm_thick_by_direct_absorption_percent": 0.7}, "ground_state": {"method": "r²SCAN+rVV10", "program": "dft", "energy_above_hull_meV_per_atom": 178, "magnetic_order": "none"}, "notes_on_the_results": {"notes": ["Every transition is moved up by 0.98 eV, which makes the least direct gap 3.65 eV, as in HSE06. The band gap in HSE06 is 3.54 eV, and without phonons nothing is absorbed between the two.", "The transition across r²SCAN+rVV10's least direct gap, at a point near k = (0.5, 0.4, −0.24), is weak: its Kane energy 2|p|²/m is 0.13 eV, as a mean over polarisations. The first transition at that point whose mean Kane energy is 1 eV or more lies 1.18 eV higher.", "Some polarisation reaches 1 per μm at 3.65 eV, but from 4.42 to 4.66 eV none does, and only at 4.71 eV do they all. The first polarisation lies at 37° from a and the last at 41° from a, 4° apart. In between, the strongest absorption falls back to 0.12 per μm, at 4.54 eV.", "Up to 11 eV, the mean ε₂, smoothed by 0.1 eV, has 5 peaks, of which the lowest in energy and the most prominent are 0.62 at 3.8 eV, 3.8 at 5.0 eV, 3.4 at 6.3 eV and 1.8 at 7.5 eV.", "A weaker band lies below the main absorption, and the onset at 1 per μm may be either's.", "The remaining notes are on the crystal's structure and ground state.", "Its volume ends 6% smaller than in the measured structure from which it began. The calculation leaves out thermal and zero-point expansion."]}, "run_times": {"this_property": ["HSE06 single point with band energies (58 atoms, 24 k-points, bands at 6 k-points): 43 s on 32 vCPUs (Intel Xeon).", "r²SCAN+rVV10 single point with independent-particle optics (58 atoms, 36 k-points, 18-point k-mesh for the optics, 211 bands, k·p interpolation between the k-points): 19 s on 16 vCPUs (AMD EPYC).", "r²SCAN+rVV10 single point with independent-particle optics (58 atoms, 36 k-points, 1 k-point for the optics, 79 empty bands): 65 s on 16 vCPUs (Intel Xeon).", "Together these used 45 vCPU-minutes."]}}